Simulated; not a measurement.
{"material": "amorphous Co₇₁P₂₁Mo₈", "nominal_atomic_percent": {"Co": 71.0, "Mo": 8.0, "P": 21.0}, "how_its_cells_were_made": "The learned potential PET-OMat-S 1.0 cooled 4 melts of about 100 atoms (starting temperature 1800 to 1900 K) at 20 to 21 K/ps, with its pressure corrected to DFT's, to 45% of their starting temperature, and then to 300 K in a few ps. VASP, in r²SCAN at one k-point, with collinear spin from a ferromagnetic start, then relaxed each glass's atoms and volume at 0 K. So fast a quench leaves more disorder than a real glass has, and the composition may really crystallise or unmix.", "cell": "Number 4 of 4. One cell's values scatter about the glass's.", "atoms_in_the_cell": {"Co": 71, "Mo": 8, "P": 21}, "structure": {"method": "A learned potential's quench, relaxed in r²SCAN by VASP.", "cubic_cell_side_angstrom": 10.386, "positions_angstrom": {"Co": [[7.96, 5.03, 0.3], [7.12, 7.51, 7.83], [7.28, 4.52, 5.76], [9.08, 8.83, 8.77], [5.09, 5.23, 4.81], [8.61, 7.87, 3.69], [1.06, 2.87, 3.6], [2.75, 0.98, 0.63], [8.53, 2.57, 0.87], [0.99, 3.17, 6.1], [0.95, 4.45, 8.27], [1.79, 8.69, 5.61], [6.01, 3.35, 0.81], [10.27, 4.43, 0.07], [0.6, 2.32, 1.3], [0.45, 9.85, 0.98], [1.53, 6.18, 10.0], [9.43, 1.5, 3.05], [0.84, 8.35, 3.07], [5.85, 9.0, 5.9], [5.94, 5.21, 2.32], [7.74, 10.23, 4.26], [5.67, 5.61, 9.7], [5.15, 3.01, 3.15], [2.7, 8.7, 10.03], [8.67, 6.42, 6.11], [3.13, 4.42, 3.52], [5.19, 8.15, 9.36], [4.0, 7.51, 5.46], [7.45, 7.36, 10.19], [8.46, 0.1, 0.54], [1.09, 10.23, 8.97], [3.95, 0.84, 2.88], [2.77, 2.98, 7.61], [6.76, 1.46, 9.6], [3.62, 8.58, 3.34], [7.55, 2.41, 4.36], [10.22, 6.11, 3.84], [2.98, 4.92, 6.08], [0.1, 9.99, 6.89], [9.58, 4.12, 2.39], [5.23, 7.24, 1.28], [8.86, 3.21, 9.03], [2.55, 7.04, 1.67], [7.34, 2.58, 7.21], [1.31, 4.97, 1.93], [5.62, 0.98, 4.66], [7.92, 5.47, 3.71], [8.42, 8.99, 6.37], [2.2, 0.7, 6.77], [4.75, 9.6, 1.24], [0.72, 6.1, 6.34], [1.54, 0.52, 3.03], [9.28, 1.57, 5.86], [7.11, 8.92, 2.0], [2.18, 6.69, 4.12], [6.65, 9.79, 8.12], [3.27, 5.08, 8.67], [1.13, 8.0, 7.97], [4.99, 6.56, 7.38], [2.02, 3.32, 10.07], [9.43, 3.86, 4.72], [4.62, 0.12, 9.44], [8.7, 0.76, 8.26], [3.7, 10.09, 5.14], [0.38, 2.05, 8.05], [10.07, 9.89, 4.52], [7.47, 5.21, 8.04], [4.38, 2.71, 9.45], [9.35, 4.11, 6.99], [5.99, 7.4, 3.72]], "Mo": [[5.06, 4.01, 7.32], [9.56, 6.29, 8.74], [3.79, 4.63, 0.95], [3.34, 2.38, 5.1], [3.62, 9.13, 7.52], [4.88, 1.26, 7.15], [9.85, 6.71, 1.33], [6.79, 1.1, 2.19]], "P": [[1.3, 4.73, 4.62], [5.69, 3.09, 5.29], [0.42, 8.14, 10.01], [2.82, 1.16, 8.8], [10.06, 1.24, 10.04], [5.59, 9.55, 3.47], [6.53, 6.73, 5.73], [9.19, 9.66, 2.45], [7.17, 0.57, 6.32], [6.62, 9.54, 10.32], [10.17, 7.83, 5.34], [2.49, 9.39, 1.72], [4.88, 1.49, 0.85], [3.71, 6.73, 10.04], [7.45, 6.77, 1.96], [7.39, 3.55, 2.52], [0.96, 1.2, 5.06], [2.71, 2.7, 2.16], [2.71, 6.8, 7.16], [6.57, 3.58, 9.17], [4.12, 6.31, 3.09]]}}, "density": {"method": "The volume that VASP's r²SCAN gave after the learned potential's quench.", "known_error": "Against 31 measured amorphous metals it was 3% high on average, and its root-mean-square error in a change was 9%.", "g_per_cm3": 8.3}}